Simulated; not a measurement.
{"formula": "Cr2Rh5Ir", "space_group": "Amm2", "property": "relaxed structure and formation energy", "method": {"name": "r²SCAN", "program": "dft", "known_error": "On magnetic metals in our tests, it missed measured formation enthalpies by 0.08 eV per atom and volumes by 2% on average. Its competing phases and elements may have used any of our builds. Put on one zero, their energies agreed within 0.13 meV per atom in nine of ten, but about one magnetic run in fifty ended in another state."}, "notes": ["A learned potential took the relaxation's first steps, and DFT finished it. No distortion of lower symmetry was looked for, except any that an order of spins or orbitals brings, so the crystal may be unstable against one.", "The values with spin–orbit coupling rest on a further run, with no atom moved and the spins started along c. All the others leave it out.", "The hull is built from a list of measured and predicted phases of these elements, in the same method. Most of those were relaxed by a learned potential and then loosely by DFT, which in a few left the potential's cell as it was.", "In our tests the cohesive energies of 22 transition metals missed by 0.4 eV per atom on average, and a compound carries its elements' errors in proportion.", "The states at the Fermi level are averaged over about 0.1 eV.", "A label such as Cr1 counts that element's sites, in the structure's order.", "The formation energy is relative to antiferromagnetic bcc Cr, fcc Rh and fcc Ir.", "Our list of phases has no other structure of this formula, so none was compared.", "r²SCAN puts the magnetic metals Cr, Fe and Co too low in energy beside many of their compounds, so one that has been made can seem unstable, most of all where that element is among its competing phases. In our tests, the formation energies of CoSb, Co₂P, Zr₂Co, HfCo₂, FeGe, FeSi and Cr₃Si lay about 0.1 to 0.2 eV per atom above measured ones, but those of Pt's alloys with Cr or Fe (CrPt₃, FePt, FePt₃ and Fe₃Pt) lay about as far below.", "r²SCAN can give a metal moments that are too large, or that the real one lacks, and can choose the wrong order."], "caution": "Some of these results are doubtful; see the notes after them.", "structure": {"cell": {"a": 4.297, "b": 5.388, "c": 9.357}, "sites": [["Cr", "2a", 0, 0, 0], ["Cr", "2b", 0.5, 0, 0.3349], ["Rh", "2a", 0, 0, 0.4994], ["Rh", "4d", 0, 0.2475, 0.2514], ["Rh", "4e", 0.5, 0.2479, 0.0838], ["Ir", "2b", 0.5, 0, 0.8358]], "relaxed_in": "r²SCAN", "before_relaxation": {"source": "a calculated one from the Open Quantum Materials Database", "space_group": "Amm2", "cell": {"a": 4.277, "b": 5.389, "c": 9.36}, "sites": [["Cr", "2a", 0, 0, 0], ["Cr", "2b", 0.5, 0, 0.3343], ["Rh", "2a", 0, 0, 0.4983], ["Rh", "4d", 0, 0.2468, 0.2512], ["Rh", "4e", 0.5, 0.247, 0.0832], ["Ir", "2b", 0.5, 0, 0.8362]]}}, "values": {"formation_energy_eV_per_atom": -0.145, "energy_above_hull_meV_per_atom": 25, "cohesive_energy_eV_per_atom": 5.31, "band_gap_eV": 0.0, "states_at_fermi_level_per_eV_per_atom": 0.97, "unenhanced_sommerfeld_coefficient_mJ_per_K2_per_mol_of_atoms": 2.28, "density_g_per_cm3": 12.43, "volume_Å3_per_atom": 13.54, "magnetic_order": "antiferromagnetic", "kind_of_order_is_decided_in_this_method": true, "net_moment_μB_per_formula_unit": 0.0, "formation_energy_with_spin_orbit_eV_per_atom": -0.146, "band_gap_with_spin_orbit_eV": 0.0, "states_at_fermi_level_with_spin_orbit_per_eV_per_atom": 0.98, "dimensions_of_bonding": 3, "is_polar": true, "nearest_neighbours_Å": {"Cr–Ir": 2.64, "Cr–Rh": 2.64}, "neighbours": {"Cr1": "2 Ir at 2.64 Å and 10 Rh (4 at 2.65, 4 at 2.69 and 2 at 2.70 Å) [anticuboctahedron]", "Cr2": "10 Rh (2 at 2.64, 4 at 2.65 and 4 at 2.70 Å) and 2 Ir at 2.69 Å [anticuboctahedron]", "Rh1": "4 Cr (2 at 2.64 and 2 at 2.69 Å) and 8 Rh (4 at 2.66, 2 at 2.68 and 2 at 2.72 Å) [anticuboctahedron]", "Rh2": "4 Cr (2 at 2.65, 1 at 2.69 and 1 at 2.70 Å), 6 Rh at 2.66 to 2.72 Å and 2 Ir at 2.66 Å [anticuboctahedron]", "Rh3": "4 Cr (2 at 2.65 and 2 at 2.70 Å), 6 Rh (4 at 2.66, 1 at 2.67 and 1 at 2.72 Å) and 2 Ir at 2.68 and 2.72 Å [anticuboctahedron]", "Ir": "4 Cr (2 at 2.64 and 2 at 2.69 Å) and 8 Rh (4 at 2.66, 2 at 2.68 and 2 at 2.72 Å) [anticuboctahedron]"}, "shortest_distances_of_other_pairs_Å": {"Cr–Cr": 3.78}, "lowest_mixture_of_other_formulas": [{"formula": "CrRh3", "space_group": "Pm-3m", "share_of_atoms": 0.833, "formation_energy_eV_per_atom": -0.155, "structure_is_from": "the Materials Project"}, {"formula": "CrIr3", "space_group": "Pm-3m", "share_of_atoms": 0.167, "formation_energy_eV_per_atom": -0.249, "structure_is_from": "the Materials Project"}], "energy_above_that_mixture_meV_per_atom": 25}, "notes_on_the_results": {"notes": ["In its magnetic order, a distortion shifts atoms by up to 0.02 Å, which is averaged out in the structure that is given."]}, "run_times": {"relaxation_and_ground_state": ["The learned potential PET-OMat, first guess at the structure, which DFT may not use (8 atoms): 7 s on 4 vCPUs (AMD EPYC).", "r²SCAN single point, 2 runs (8 atoms, spin-polarised): 43 s (96 k-points) and 79 s (420 k-points, light settings) on 4 vCPUs (AMD EPYC).", "r²SCAN relaxation, 7 runs (spin-polarised): from 18 s (8 atoms, 360 k-points, 5 steps) to 64 s (16 atoms, 405 k-points, 3 steps) on 16 vCPUs (AMD EPYC), summing to 4.7 min.", "r²SCAN single point, 6 runs (8 atoms, light settings): from 14 s (420 k-points) to 33 s (512 k-points, spin-polarised) on 4 vCPUs (AMD EPYC), summing to 2.7 min.", "r²SCAN single point, 12 runs (spin-polarised): from 13 s (16 atoms, 210 k-points, light settings) to 60 s (32 atoms, 128 k-points, light settings) on 16 vCPUs, summing to 6.6 min.", "r²SCAN single point with band energies (16 atoms, 405 k-points, bands at 287 k-points, spin-polarised): 97 s on 16 vCPUs (AMD EPYC).", "r²SCAN single point with density of states (16 atoms, 108 k-points, 864-point k-mesh for the density of states, spin-polarised): 52 s on 16 vCPUs (AMD EPYC).", "r²SCAN+SOC single point with density of states (16 atoms, 108 k-points, 864-point k-mesh for the density of states): 2.0 min on 16 vCPUs (AMD EPYC).", "Together these used 4.5 vCPU-hours."]}}